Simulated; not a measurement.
{"material": "amorphous Hf₀.₈P₀.₂O₂.₁ on GaN", "family": "amorphous insulators on GaN and silicon carbide", "design": {"channel": "GaN", "host": "Hf", "guest": "P", "share": 0.2, "nitrogen": 0}, "what": "one periodic stack of amorphous Hf₀.₈P₀.₂O₂.₁ and GaN(0001), with two interfaces", "formula": "Ga120Hf24H18N120O72P6", "method": "Quenched from the melt with the learned potential PET-MAD, and partly relaxed in r²SCAN with the channel's inner planes held. The barriers use this stack's line-up, HSE06 edges for the channel, and dielectric-dependent PBE0 edges for the vibrating glass. The channel is two mirrored halves, whose backs are capped with hydrogen and face each other across a gap.", "check_against_measurements": {"summary": "Barriers for holes were compared with 18 photoemission values from three groups, mostly of simple oxides on GaN. A change of insulator within one group's values was 0.63 eV off, against 1.03 eV for predicting no change, but among the metal oxides alone it was hardly better than predicting no change. Barriers for electrons failed the same check (1.6 eV off, no better than no change), and oxynitrides, the interface's own dipole and the other properties are unchecked.", "properties": {"barrier for holes": {"bar": "missed, with an error in a change of 0.63 eV, where 0.5 was allowed and predicting no change gives 1.03", "least_change_taken_as_resolved": "0.65 eV"}}, "failed": {"barrier for electrons": "an error in a change of 1.63 eV, against a bar of 0.50 and 1.60 for predicting no change"}}, "known_limit": "Against 12 measured cases on GaN and SiC, ten of this method's conduction edges were within about 0.8 eV, as often high as low. MgO's was about 3 eV too low, and that of an oxide of Al and Ti 1.5 eV too high. So a change in the barrier for electrons between insulators was no better than predicting none.", "caveats": ["By our own rule, a cell is partly crystallised if its cations' strongest Bragg peak is over half a perfect crystal's. Glassy ones have 0.15 to 0.4 of it, and some lie between.", "The hybrid's gaps of these glasses can miss those of real films by about 2 eV either way. Silica's is 9.9 eV against a measured 8.9 (Afanas'ev and Stesmans, 2000), and MgO's barriers on GaN are 2.3 eV for holes and 0.1 for electrons, against a measured 1.2 and 2.8 (Supardan and colleagues, 2019)."], "against_photoemission": "This very pair wasn't compared. In the check's HfO₂ on GaN, the barrier for holes is 0.31 eV above the median of 2 series of measurements (whose values span 1.3 eV). This design may miss by another amount.", "quench_ps": 13.8, "partly_crystallised": false, "strongest_bragg_peak_of_the_cations": 0.327, "barriers_ev": {"electrons": 3.103, "holes": 0.699}, "r2scan_gap_at_one_k_point_ev": 2.038, "largest_force_left_ev_angstrom": 0.151, "structure_from_learned_potential": {"lattice_angstrom": [[9.567, 5.524, 0.0], [-9.567, 5.524, 0.0], [0.0, 0.0, 43.781]], "sites_fractional": [["Ga", 0.9999, 0.4985, 0.6384], ["Ga", 0.1694, 0.83, 0.6397], ["Ga", 0.9994, 0.9919, 0.6409], ["Ga", 0.1594, 0.3204, 0.6403], ["Ga", 0.3297, 0.6605, 0.6461], ["Ga", 0.3311, 0.1661, 0.6379], ["Ga", 0.5039, 0.5001, 0.6427], ["Ga", 0.6681, 0.8328, 0.6344], ["Ga", 0.5, 0.0043, 0.6403], ["Ga", 0.6591, 0.3316, 0.6403], ["Ga", 0.8385, 0.6623, 0.6425], ["Ga", 0.8285, 0.1681, 0.6423], ["N", 0.1718, 0.6636, 0.626], ["N", 0.3328, 0.9995, 0.6253], ["N", 0.1609, 0.1583, 0.6242], ["N", 0.3307, 0.4955, 0.6296], ["N", 0.497, 0.8296, 0.6284], ["N", 0.4958, 0.3347, 0.6248], ["N", 0.6732, 0.6679, 0.6267], ["N", 0.8344, 0.0022, 0.6272], ["N", 0.6638, 0.167, 0.625], ["N", 0.8297, 0.4952, 0.6259], ["N", 0.0004, 0.8249, 0.6253], ["N", 0.9983, 0.3295, 0.6266], ["Ga", 0.1681, 0.6666, 0.5817], ["Ga", 0.333, 0.0, 0.5811], ["Ga", 0.1659, 0.1655, 0.5807], ["Ga", 0.3331, 0.4999, 0.5831], ["Ga", 0.4975, 0.8324, 0.5818], ["Ga", 0.4998, 0.3338, 0.581], ["Ga", 0.668, 0.6651, 0.5813], ["Ga", 0.8354, 0.0023, 0.5814], ["Ga", 0.6665, 0.1671, 0.5813], ["Ga", 0.8325, 0.4995, 0.5815], ["Ga", 0.9998, 0.8317, 0.5815], ["Ga", 0.9997, 0.3325, 0.5817], ["N", 0.0, 0.5, 0.5669], ["N", 0.1667, 0.8333, 0.5669], ["N", 0.0, 0.0, 0.5669], ["N", 0.1667, 0.3333, 0.5669], ["N", 0.3333, 0.6667, 0.5669], ["N", 0.3333, 0.1667, 0.5669], ["N", 0.5, 0.5, 0.5669], ["N", 0.6667, 0.8333, 0.5669], ["N", 0.5, 0.0, 0.5669], ["N", 0.6667, 0.3333, 0.5669], ["N", 0.8333, 0.6667, 0.5669], ["N", 0.8333, 0.1667, 0.5669], ["Ga", 0.0, 0.5, 0.5222], ["Ga", 0.1667, 0.8333, 0.5222], ["Ga", 0.0, 0.0, 0.5222], ["Ga", 0.1667, 0.3333, 0.5222], ["Ga", 0.3333, 0.6667, 0.5222], ["Ga", 0.3333, 0.1667, 0.5222], ["Ga", 0.5, 0.5, 0.5222], ["Ga", 0.6667, 0.8333, 0.5222], ["Ga", 0.5, 0.0, 0.5222], ["Ga", 0.6667, 0.3333, 0.5222], ["Ga", 0.8333, 0.6667, 0.5222], ["Ga", 0.8333, 0.1667, 0.5222], ["N", 0.1667, 0.6667, 0.5076], ["N", 0.3333, 1.0, 0.5076], ["N", 0.1667, 0.1667, 0.5076], ["N", 0.3333, 0.5, 0.5076], ["N", 0.5, 0.8333, 0.5076], ["N", 0.5, 0.3333, 0.5076], ["N", 0.6667, 0.6667, 0.5076], ["N", 0.8333, 1.0, 0.5076], ["N", 0.6667, 0.1667, 0.5076], ["N", 0.8333, 0.5, 0.5076], ["N", 0.0, 0.8333, 0.5076], ["N", 1.0, 0.3333, 0.5076], ["Ga", 0.1667, 0.6667, 0.4629], ["Ga", 0.3333, 1.0, 0.4629], ["Ga", 0.1667, 0.1667, 0.4629], ["Ga", 0.3333, 0.5, 0.4629], ["Ga", 0.5, 0.8333, 0.4629], ["Ga", 0.5, 0.3333, 0.4629], ["Ga", 0.6667, 0.6667, 0.4629], ["Ga", 0.8333, 1.0, 0.4629], ["Ga", 0.6667, 0.1667, 0.4629], ["Ga", 0.8333, 0.5, 0.4629], ["Ga", 0.0, 0.8333, 0.4629], ["Ga", 1.0, 0.3333, 0.4629], ["N", 0.0, 0.5, 0.4483], ["N", 0.1667, 0.8333, 0.4483], ["N", 0.0, 0.0, 0.4483], ["N", 0.1667, 0.3333, 0.4483], ["N", 0.3333, 0.6667, 0.4483], ["N", 0.3333, 0.1667, 0.4483], ["N", 0.5, 0.5, 0.4483], ["N", 0.6667, 0.8333, 0.4483], ["N", 0.5, 0.0, 0.4483], ["N", 0.6667, 0.3333, 0.4483], ["N", 0.8333, 0.6667, 0.4483], ["N", 0.8333, 0.1667, 0.4483], ["Ga", 0.0, 0.5, 0.4036], ["Ga", 0.1667, 0.8333, 0.4036], ["Ga", 0.0, 0.0, 0.4036], ["Ga", 0.1667, 0.3333, 0.4036], ["Ga", 0.3333, 0.6667, 0.4036], ["Ga", 0.3333, 0.1667, 0.4036], ["Ga", 0.5, 0.5, 0.4036], ["Ga", 0.6667, 0.8333, 0.4036], ["Ga", 0.5, 0.0, 0.4036], ["Ga", 0.6667, 0.3333, 0.4036], ["Ga", 0.8333, 0.6667, 0.4036], ["Ga", 0.8333, 0.1667, 0.4036], ["N", 0.1667, 0.6667, 0.389], ["N", 0.3333, 1.0, 0.389], ["N", 0.1667, 0.1667, 0.389], ["N", 0.3333, 0.5, 0.389], ["N", 0.5, 0.8333, 0.389], ["N", 0.5, 0.3333, 0.389], ["N", 0.6667, 0.6667, 0.389], ["N", 0.8333, 1.0, 0.389], ["N", 0.6667, 0.1667, 0.389], ["N", 0.8333, 0.5, 0.389], ["N", 0.0, 0.8333, 0.389], ["N", 1.0, 0.3333, 0.389], ["H", 0.3333, 1.0, 0.3657], ["H", 0.1667, 0.1667, 0.3657], ["H", 0.3333, 0.5, 0.3657], ["H", 0.5, 0.8333, 0.3657], ["H", 0.6667, 0.6667, 0.3657], ["H", 0.6667, 0.1667, 0.3657], ["H", 0.8333, 0.5, 0.3657], ["H", 0.0, 0.8333, 0.3657], ["H", 1.0, 0.3333, 0.3657], ["Ga", 0.0001, 0.5036, 0.0006], ["Ga", 0.1698, 0.8379, 0.001], ["Ga", 0.0081, 0.006, 0.002], ["Ga", 0.1695, 0.336, 0.0013], ["Ga", 0.3364, 0.67, 0.007], ["Ga", 0.3344, 0.1743, 0.9992], ["Ga", 0.5055, 0.5052, 0.9986], ["Ga", 0.6755, 0.8398, 0.9947], ["Ga", 0.499, 0.0044, 0.9987], ["Ga", 0.6707, 0.3423, 0.0003], ["Ga", 0.8393, 0.6727, 0.999], ["Ga", 0.8388, 0.1724, 0.0055], ["N", 0.1695, 0.6695, 0.0152], ["N", 0.3371, 0.0072, 0.0143], ["N", 0.1708, 0.1716, 0.0166], ["N", 0.3382, 0.5042, 0.0148], ["N", 0.5064, 0.8391, 0.0123], ["N", 0.5028, 0.3377, 0.0149], ["N", 0.6714, 0.6752, 0.0128], ["N", 0.8367, 0.0039, 0.014], ["N", 0.669, 0.1705, 0.013], ["N", 0.8347, 0.5055, 0.0159], ["N", 0.0028, 0.8368, 0.0158], ["N", 0.003, 0.3384, 0.0157], ["Ga", 0.1655, 0.667, 0.0602], ["Ga", 0.3336, 0.0017, 0.0589], ["Ga", 0.1677, 0.1668, 0.06], ["Ga", 0.3345, 0.499, 0.06], ["Ga", 0.5033, 0.8359, 0.059], ["Ga", 0.4999, 0.3337, 0.059], ["Ga", 0.6677, 0.6679, 0.0579], ["Ga", 0.8336, 0.9989, 0.0594], ["Ga", 0.666, 0.1677, 0.0594], ["Ga", 0.833, 0.5011, 0.0595], ["Ga", 0.9997, 0.8329, 0.0596], ["Ga", 0.0014, 0.3349, 0.0602], ["N", 0.0, 0.5, 0.0739], ["N", 0.1667, 0.8333, 0.0739], ["N", 0.0, 0.0, 0.0739], ["N", 0.1667, 0.3333, 0.0739], ["N", 0.3333, 0.6667, 0.0739], ["N", 0.3333, 0.1667, 0.0739], ["N", 0.5, 0.5, 0.0739], ["N", 0.6667, 0.8333, 0.0739], ["N", 0.5, 0.0, 0.0739], ["N", 0.6667, 0.3333, 0.0739], ["N", 0.8333, 0.6667, 0.0739], ["N", 0.8333, 0.1667, 0.0739], ["Ga", 0.0, 0.5, 0.1186], ["Ga", 0.1667, 0.8333, 0.1186], ["Ga", 0.0, 0.0, 0.1186], ["Ga", 0.1667, 0.3333, 0.1186], ["Ga", 0.3333, 0.6667, 0.1186], ["Ga", 0.3333, 0.1667, 0.1186], ["Ga", 0.5, 0.5, 0.1186], ["Ga", 0.6667, 0.8333, 0.1186], ["Ga", 0.5, 0.0, 0.1186], ["Ga", 0.6667, 0.3333, 0.1186], ["Ga", 0.8333, 0.6667, 0.1186], ["Ga", 0.8333, 0.1667, 0.1186], ["N", 0.1667, 0.6667, 0.1333], ["N", 0.3333, 1.0, 0.1333], ["N", 0.1667, 0.1667, 0.1333], ["N", 0.3333, 0.5, 0.1333], ["N", 0.5, 0.8333, 0.1333], ["N", 0.5, 0.3333, 0.1333], ["N", 0.6667, 0.6667, 0.1333], ["N", 0.8333, 1.0, 0.1333], ["N", 0.6667, 0.1667, 0.1333], ["N", 0.8333, 0.5, 0.1333], ["N", 0.0, 0.8333, 0.1333], ["N", 1.0, 0.3333, 0.1333], ["Ga", 0.1667, 0.6667, 0.178], ["Ga", 0.3333, 1.0, 0.178], ["Ga", 0.1667, 0.1667, 0.178], ["Ga", 0.3333, 0.5, 0.178], ["Ga", 0.5, 0.8333, 0.178], ["Ga", 0.5, 0.3333, 0.178], ["Ga", 0.6667, 0.6667, 0.178], ["Ga", 0.8333, 1.0, 0.178], ["Ga", 0.6667, 0.1667, 0.178], ["Ga", 0.8333, 0.5, 0.178], ["Ga", 0.0, 0.8333, 0.178], ["Ga", 1.0, 0.3333, 0.178], ["N", 0.0, 0.5, 0.1926], ["N", 0.1667, 0.8333, 0.1926], ["N", 0.0, 0.0, 0.1926], ["N", 0.1667, 0.3333, 0.1926], ["N", 0.3333, 0.6667, 0.1926], ["N", 0.3333, 0.1667, 0.1926], ["N", 0.5, 0.5, 0.1926], ["N", 0.6667, 0.8333, 0.1926], ["N", 0.5, 0.0, 0.1926], ["N", 0.6667, 0.3333, 0.1926], ["N", 0.8333, 0.6667, 0.1926], ["N", 0.8333, 0.1667, 0.1926], ["Ga", 0.0, 0.5, 0.2373], ["Ga", 0.1667, 0.8333, 0.2373], ["Ga", 0.0, 0.0, 0.2373], ["Ga", 0.1667, 0.3333, 0.2373], ["Ga", 0.3333, 0.6667, 0.2373], ["Ga", 0.3333, 0.1667, 0.2373], ["Ga", 0.5, 0.5, 0.2373], ["Ga", 0.6667, 0.8333, 0.2373], ["Ga", 0.5, 0.0, 0.2373], ["Ga", 0.6667, 0.3333, 0.2373], ["Ga", 0.8333, 0.6667, 0.2373], ["Ga", 0.8333, 0.1667, 0.2373], ["N", 0.1667, 0.6667, 0.2519], ["N", 0.3333, 1.0, 0.2519], ["N", 0.1667, 0.1667, 0.2519], ["N", 0.3333, 0.5, 0.2519], ["N", 0.5, 0.8333, 0.2519], ["N", 0.5, 0.3333, 0.2519], ["N", 0.6667, 0.6667, 0.2519], ["N", 0.8333, 1.0, 0.2519], ["N", 0.6667, 0.1667, 0.2519], ["N", 0.8333, 0.5, 0.2519], ["N", 0.0, 0.8333, 0.2519], ["N", 1.0, 0.3333, 0.2519], ["H", 0.3333, 1.0, 0.2752], ["H", 0.1667, 0.1667, 0.2752], ["H", 0.3333, 0.5, 0.2752], ["H", 0.5, 0.8333, 0.2752], ["H", 0.6667, 0.6667, 0.2752], ["H", 0.6667, 0.1667, 0.2752], ["H", 0.8333, 0.5, 0.2752], ["H", 0.0, 0.8333, 0.2752], ["H", 1.0, 0.3333, 0.2752], ["O", 0.8203, 0.4152, 0.7184], ["O", 0.1494, 0.0576, 0.7876], ["O", 0.0354, 0.8225, 0.8565], ["Hf", 0.776, 0.9883, 0.9163], ["P", 0.2165, 0.2159, 0.6994], ["Hf", 0.9892, 0.3488, 0.7621], ["O", 0.1079, 0.2816, 0.8409], ["O", 0.9546, 0.6936, 0.9048], ["O", 0.4924, 0.0093, 0.957], ["O", 0.3593, 0.9971, 0.79], ["O", 0.3341, 0.6057, 0.8733], ["O", 0.0016, 0.7868, 0.7974], ["O", 0.3272, 0.9687, 0.8548], ["O", 0.1723, 0.8373, 0.96], ["O", 0.3406, 0.7378, 0.7497], ["O", 0.0013, 0.1786, 0.7791], ["Hf", 0.3326, 0.115, 0.7593], ["Hf", 0.8457, 0.5098, 0.9332], ["O", 0.9836, 0.0392, 0.9049], ["O", 0.3747, 0.881, 0.9082], ["O", 0.8938, 0.1944, 0.9341], ["Hf", 0.3379, 0.1276, 0.8757], ["O", 0.9133, 0.402, 0.904], ["Hf", 0.3336, 0.784, 0.8651], ["O", 0.4864, 0.6905, 0.8], ["Hf", 0.4135, 0.8245, 0.7942], ["P", 0.9257, 0.5507, 0.7027], ["O", 0.476, 0.5551, 0.7453], ["Hf", 0.2943, 0.5442, 0.733], ["O", 0.3709, 0.4282, 0.8253], ["P", 0.6881, 0.0291, 0.756], ["O", 0.5512, 0.5355, 0.6823], ["O", 0.6711, 0.4648, 0.9034], ["O", 0.7072, 0.8798, 0.9541], ["Hf", 0.3549, 0.8577, 0.7093], ["O", 0.9361, 0.4779, 0.781], ["P", 0.9497, 0.2877, 0.9048], ["O", 0.3351, 0.2091, 0.958], ["O", 0.6222, 0.9904, 0.7877], ["Hf", 0.2824, 0.4172, 0.8656], ["O", 0.0922, 0.4249, 0.7249], ["O", 0.4902, 0.0175, 0.6822], ["Hf", 0.6622, 0.478, 0.8542], ["O", 0.1727, 0.0909, 0.8475], ["O", 0.6176, 0.3238, 0.681], ["Hf", 0.0528, 0.8687, 0.9345], ["Hf", 0.5415, 0.4293, 0.7185], ["O", 0.8681, 0.6387, 0.6852], ["O", 0.5693, 0.9901, 0.7321], ["Hf", 0.663, 0.8085, 0.8333], ["O", 0.6939, 0.4987, 0.8078], ["O", 0.9745, 0.4938, 0.9606], ["O", 0.3378, 0.6758, 0.6898], ["O", 0.9246, 0.8227, 0.7451], ["Hf", 0.5442, 0.5466, 0.7879], ["O", 0.4994, 0.2897, 0.8562], ["O", 0.2524, 0.9363, 0.7329], ["O", 0.1084, 0.3329, 0.9019], ["O", 0.9837, 0.9372, 0.6801], ["O", 0.7352, 0.7488, 0.7932], ["O", 0.8692, 0.685, 0.9574], ["O", 0.3151, 0.3572, 0.7151], ["O", 0.6274, 0.0379, 0.9092], ["Hf", 0.5075, 0.3574, 0.9328], ["Hf", 0.2031, 0.2773, 0.7985], ["O", 0.7738, 0.191, 0.7505], ["O", 0.0355, 0.0129, 0.9604], ["O", 0.6155, 0.6266, 0.8517], ["Hf", 0.1598, 0.1931, 0.9318], ["O", 0.1898, 0.8289, 0.6814], ["O", 0.1609, 0.3231, 0.961], ["O", 0.3827, 0.3084, 0.7765], ["Hf", 0.6606, 0.2001, 0.7075], ["Hf", 0.0566, 0.8667, 0.7113], ["O", 0.1579, 0.1049, 0.7251], ["O", 0.2013, 0.0293, 0.9115], ["O", 0.5039, 0.2271, 0.7331], ["O", 0.5118, 0.5036, 0.9574], ["O", 0.8778, 0.1826, 0.8781], ["P", 0.9989, 0.6835, 0.8708], ["O", 0.79, 0.1762, 0.6819], ["O", 0.6851, 0.5325, 0.7505], ["O", 0.0131, 0.5229, 0.6799], ["Hf", 0.179, 0.9192, 0.8191], ["O", 0.1127, 0.2377, 0.6803], ["O", 0.8723, 0.9703, 0.8229], ["P", 0.4903, 0.0166, 0.9222], ["O", 0.6712, 0.3634, 0.9581], ["O", 0.0103, 0.6547, 0.7283], ["Hf", 0.9777, 0.0789, 0.859], ["O", 0.3355, 0.3139, 0.9005], ["O", 0.3105, 0.1804, 0.6797], ["Hf", 0.9179, 0.9404, 0.7783], ["O", 0.5103, 0.8621, 0.8398], ["O", 0.7575, 0.9036, 0.8747], ["O", 0.7779, 0.964, 0.7501], ["O", 0.1231, 0.6626, 0.8744], ["O", 0.4796, 0.1465, 0.9125], ["Hf", 0.862, 0.6069, 0.7767], ["O", 0.2453, 0.7615, 0.8201], ["O", 0.2051, 0.4385, 0.7755], ["O", 0.8753, 0.559, 0.8561]]}, "structure_after_r2scan": {"lattice_angstrom": [[9.567, 5.524, 0.0], [-9.567, 5.524, 0.0], [0.0, 0.0, 43.781]], "sites_fractional": [["Ga", 0.9976, 0.4978, 0.6387], ["Ga", 0.1669, 0.8291, 0.64], ["Ga", 0.9977, 0.991, 0.6409], ["Ga", 0.1566, 0.3188, 0.6405], ["Ga", 0.3275, 0.6591, 0.6462], ["Ga", 0.3295, 0.166, 0.6384], ["Ga", 0.5017, 0.4982, 0.6429], ["Ga", 0.6664, 0.8319, 0.6351], ["Ga", 0.4976, 0.0028, 0.6407], ["Ga", 0.6568, 0.3293, 0.6401], ["Ga", 0.8362, 0.6613, 0.6426], ["Ga", 0.8263, 0.1667, 0.6427], ["N", 0.1696, 0.6627, 0.6262], ["N", 0.3307, 0.9992, 0.6256], ["N", 0.1596, 0.1577, 0.6242], ["N", 0.3286, 0.494, 0.6296], ["N", 0.4951, 0.8283, 0.6284], ["N", 0.4939, 0.3336, 0.6247], ["N", 0.6707, 0.6665, 0.6269], ["N", 0.8326, 0.0011, 0.6272], ["N", 0.6618, 0.1649, 0.625], ["N", 0.8278, 0.4942, 0.6259], ["N", 0.9984, 0.8239, 0.6253], ["N", 0.9962, 0.3289, 0.6267], ["Ga", 0.1679, 0.6665, 0.5819], ["Ga", 0.3328, 0.0001, 0.5814], ["Ga", 0.1659, 0.1655, 0.5808], ["Ga", 0.3327, 0.4996, 0.5833], ["Ga", 0.4973, 0.8324, 0.5821], ["Ga", 0.4994, 0.3336, 0.5812], ["Ga", 0.6679, 0.6652, 0.5816], ["Ga", 0.835, 0.0021, 0.5817], ["Ga", 0.6662, 0.1669, 0.5815], ["Ga", 0.8322, 0.4994, 0.5817], ["Ga", 0.9998, 0.8316, 0.5816], ["Ga", 0.9994, 0.3325, 0.5819], ["N", 0.0, 0.5, 0.5669], ["N", 0.1667, 0.8333, 0.5669], ["N", 0.0, 0.0, 0.5669], ["N", 0.1667, 0.3333, 0.5669], ["N", 0.3333, 0.6667, 0.5669], ["N", 0.3333, 0.1667, 0.5669], ["N", 0.5, 0.5, 0.5669], ["N", 0.6667, 0.8333, 0.5669], ["N", 0.5, 0.0, 0.5669], ["N", 0.6667, 0.3333, 0.5669], ["N", 0.8333, 0.6667, 0.5669], ["N", 0.8333, 0.1667, 0.5669], ["Ga", 0.0, 0.5, 0.5222], ["Ga", 0.1667, 0.8333, 0.5222], ["Ga", 0.0, 0.0, 0.5222], ["Ga", 0.1667, 0.3333, 0.5222], ["Ga", 0.3333, 0.6667, 0.5222], ["Ga", 0.3333, 0.1667, 0.5222], ["Ga", 0.5, 0.5, 0.5222], ["Ga", 0.6667, 0.8333, 0.5222], ["Ga", 0.5, 0.0, 0.5222], ["Ga", 0.6667, 0.3333, 0.5222], ["Ga", 0.8333, 0.6667, 0.5222], ["Ga", 0.8333, 0.1667, 0.5222], ["N", 0.1667, 0.6667, 0.5076], ["N", 0.3333, 1.0, 0.5076], ["N", 0.1667, 0.1667, 0.5076], ["N", 0.3333, 0.5, 0.5076], ["N", 0.5, 0.8333, 0.5076], ["N", 0.5, 0.3333, 0.5076], ["N", 0.6667, 0.6667, 0.5076], ["N", 0.8333, 1.0, 0.5076], ["N", 0.6667, 0.1667, 0.5076], ["N", 0.8333, 0.5, 0.5076], ["N", 0.0, 0.8333, 0.5076], ["N", 1.0, 0.3333, 0.5076], ["Ga", 0.1667, 0.6667, 0.4629], ["Ga", 0.3333, 1.0, 0.4629], ["Ga", 0.1667, 0.1667, 0.4629], ["Ga", 0.3333, 0.5, 0.4629], ["Ga", 0.5, 0.8333, 0.4629], ["Ga", 0.5, 0.3333, 0.4629], ["Ga", 0.6667, 0.6667, 0.4629], ["Ga", 0.8333, 1.0, 0.4629], ["Ga", 0.6667, 0.1667, 0.4629], ["Ga", 0.8333, 0.5, 0.4629], ["Ga", 0.0, 0.8333, 0.4629], ["Ga", 1.0, 0.3333, 0.4629], ["N", 0.0, 0.5, 0.4483], ["N", 0.1667, 0.8333, 0.4483], ["N", 0.0, 0.0, 0.4483], ["N", 0.1667, 0.3333, 0.4483], ["N", 0.3333, 0.6667, 0.4483], ["N", 0.3333, 0.1667, 0.4483], ["N", 0.5, 0.5, 0.4483], ["N", 0.6667, 0.8333, 0.4483], ["N", 0.5, 0.0, 0.4483], ["N", 0.6667, 0.3333, 0.4483], ["N", 0.8333, 0.6667, 0.4483], ["N", 0.8333, 0.1667, 0.4483], ["Ga", 0.0, 0.5, 0.4036], ["Ga", 0.1667, 0.8333, 0.4036], ["Ga", 0.0, 0.0, 0.4036], ["Ga", 0.1667, 0.3333, 0.4036], ["Ga", 0.3333, 0.6667, 0.4036], ["Ga", 0.3333, 0.1667, 0.4036], ["Ga", 0.5, 0.5, 0.4036], ["Ga", 0.6667, 0.8333, 0.4036], ["Ga", 0.5, 0.0, 0.4036], ["Ga", 0.6667, 0.3333, 0.4036], ["Ga", 0.8333, 0.6667, 0.4036], ["Ga", 0.8333, 0.1667, 0.4036], ["N", 0.1667, 0.6667, 0.389], ["N", 0.3333, 1.0, 0.389], ["N", 0.1667, 0.1667, 0.389], ["N", 0.3333, 0.5, 0.389], ["N", 0.5, 0.8333, 0.389], ["N", 0.5, 0.3333, 0.389], ["N", 0.6667, 0.6667, 0.389], ["N", 0.8333, 1.0, 0.389], ["N", 0.6667, 0.1667, 0.389], ["N", 0.8333, 0.5, 0.389], ["N", 0.0, 0.8333, 0.389], ["N", 1.0, 0.3333, 0.389], ["H", 0.3333, 1.0, 0.3657], ["H", 0.1667, 0.1667, 0.3657], ["H", 0.3333, 0.5, 0.3657], ["H", 0.5, 0.8333, 0.3657], ["H", 0.6667, 0.6667, 0.3657], ["H", 0.6667, 0.1667, 0.3657], ["H", 0.8333, 0.5, 0.3657], ["H", 0.0, 0.8333, 0.3657], ["H", 1.0, 0.3333, 0.3657], ["Ga", 0.9997, 0.5026, 0.0003], ["Ga", 0.1694, 0.837, 0.0003], ["Ga", 0.0076, 0.0044, 0.0017], ["Ga", 0.1693, 0.3348, 0.0011], ["Ga", 0.3359, 0.6692, 0.0065], ["Ga", 0.3341, 0.1732, 0.999], ["Ga", 0.5051, 0.5044, 0.9981], ["Ga", 0.6748, 0.8386, 0.9952], ["Ga", 0.4988, 0.0035, 0.999], ["Ga", 0.6697, 0.3407, 0.0001], ["Ga", 0.8384, 0.6711, 0.9986], ["Ga", 0.8392, 0.1718, 0.0043], ["N", 0.1691, 0.6689, 0.0151], ["N", 0.3362, 0.0059, 0.0144], ["N", 0.1705, 0.1703, 0.0165], ["N", 0.3382, 0.5037, 0.0147], ["N", 0.5058, 0.8383, 0.0127], ["N", 0.5024, 0.3372, 0.0148], ["N", 0.671, 0.6736, 0.013], ["N", 0.837, 0.0038, 0.014], ["N", 0.6693, 0.1696, 0.0131], ["N", 0.8341, 0.5042, 0.0157], ["N", 0.0024, 0.8354, 0.0156], ["N", 0.003, 0.3374, 0.0155], ["Ga", 0.1655, 0.667, 0.0599], ["Ga", 0.3332, 0.0015, 0.0587], ["Ga", 0.1677, 0.1667, 0.0598], ["Ga", 0.3346, 0.499, 0.0597], ["Ga", 0.5031, 0.8357, 0.0589], ["Ga", 0.4998, 0.3337, 0.0588], ["Ga", 0.6677, 0.6676, 0.0578], ["Ga", 0.8337, 0.9992, 0.0591], ["Ga", 0.6663, 0.1677, 0.0591], ["Ga", 0.8328, 0.5011, 0.0593], ["Ga", 0.9996, 0.8327, 0.0593], ["Ga", 0.0011, 0.3346, 0.0599], ["N", 0.0, 0.5, 0.0739], ["N", 0.1667, 0.8333, 0.0739], ["N", 0.0, 0.0, 0.0739], ["N", 0.1667, 0.3333, 0.0739], ["N", 0.3333, 0.6667, 0.0739], ["N", 0.3333, 0.1667, 0.0739], ["N", 0.5, 0.5, 0.0739], ["N", 0.6667, 0.8333, 0.0739], ["N", 0.5, 0.0, 0.0739], ["N", 0.6667, 0.3333, 0.0739], ["N", 0.8333, 0.6667, 0.0739], ["N", 0.8333, 0.1667, 0.0739], ["Ga", 0.0, 0.5, 0.1186], ["Ga", 0.1667, 0.8333, 0.1186], ["Ga", 0.0, 0.0, 0.1186], ["Ga", 0.1667, 0.3333, 0.1186], ["Ga", 0.3333, 0.6667, 0.1186], ["Ga", 0.3333, 0.1667, 0.1186], ["Ga", 0.5, 0.5, 0.1186], ["Ga", 0.6667, 0.8333, 0.1186], ["Ga", 0.5, 0.0, 0.1186], ["Ga", 0.6667, 0.3333, 0.1186], ["Ga", 0.8333, 0.6667, 0.1186], ["Ga", 0.8333, 0.1667, 0.1186], ["N", 0.1667, 0.6667, 0.1333], ["N", 0.3333, 1.0, 0.1333], ["N", 0.1667, 0.1667, 0.1333], ["N", 0.3333, 0.5, 0.1333], ["N", 0.5, 0.8333, 0.1333], ["N", 0.5, 0.3333, 0.1333], ["N", 0.6667, 0.6667, 0.1333], ["N", 0.8333, 1.0, 0.1333], ["N", 0.6667, 0.1667, 0.1333], ["N", 0.8333, 0.5, 0.1333], ["N", 0.0, 0.8333, 0.1333], ["N", 1.0, 0.3333, 0.1333], ["Ga", 0.1667, 0.6667, 0.178], ["Ga", 0.3333, 1.0, 0.178], ["Ga", 0.1667, 0.1667, 0.178], ["Ga", 0.3333, 0.5, 0.178], ["Ga", 0.5, 0.8333, 0.178], ["Ga", 0.5, 0.3333, 0.178], ["Ga", 0.6667, 0.6667, 0.178], ["Ga", 0.8333, 1.0, 0.178], ["Ga", 0.6667, 0.1667, 0.178], ["Ga", 0.8333, 0.5, 0.178], ["Ga", 0.0, 0.8333, 0.178], ["Ga", 1.0, 0.3333, 0.178], ["N", 0.0, 0.5, 0.1926], ["N", 0.1667, 0.8333, 0.1926], ["N", 0.0, 0.0, 0.1926], ["N", 0.1667, 0.3333, 0.1926], ["N", 0.3333, 0.6667, 0.1926], ["N", 0.3333, 0.1667, 0.1926], ["N", 0.5, 0.5, 0.1926], ["N", 0.6667, 0.8333, 0.1926], ["N", 0.5, 0.0, 0.1926], ["N", 0.6667, 0.3333, 0.1926], ["N", 0.8333, 0.6667, 0.1926], ["N", 0.8333, 0.1667, 0.1926], ["Ga", 0.0, 0.5, 0.2373], ["Ga", 0.1667, 0.8333, 0.2373], ["Ga", 0.0, 0.0, 0.2373], ["Ga", 0.1667, 0.3333, 0.2373], ["Ga", 0.3333, 0.6667, 0.2373], ["Ga", 0.3333, 0.1667, 0.2373], ["Ga", 0.5, 0.5, 0.2373], ["Ga", 0.6667, 0.8333, 0.2373], ["Ga", 0.5, 0.0, 0.2373], ["Ga", 0.6667, 0.3333, 0.2373], ["Ga", 0.8333, 0.6667, 0.2373], ["Ga", 0.8333, 0.1667, 0.2373], ["N", 0.1667, 0.6667, 0.2519], ["N", 0.3333, 1.0, 0.2519], ["N", 0.1667, 0.1667, 0.2519], ["N", 0.3333, 0.5, 0.2519], ["N", 0.5, 0.8333, 0.2519], ["N", 0.5, 0.3333, 0.2519], ["N", 0.6667, 0.6667, 0.2519], ["N", 0.8333, 1.0, 0.2519], ["N", 0.6667, 0.1667, 0.2519], ["N", 0.8333, 0.5, 0.2519], ["N", 0.0, 0.8333, 0.2519], ["N", 1.0, 0.3333, 0.2519], ["H", 0.3333, 1.0, 0.2752], ["H", 0.1667, 0.1667, 0.2752], ["H", 0.3333, 0.5, 0.2752], ["H", 0.5, 0.8333, 0.2752], ["H", 0.6667, 0.6667, 0.2752], ["H", 0.6667, 0.1667, 0.2752], ["H", 0.8333, 0.5, 0.2752], ["H", 0.0, 0.8333, 0.2752], ["H", 1.0, 0.3333, 0.2752], ["O", 0.809, 0.4123, 0.7181], ["O", 0.1457, 0.0529, 0.7879], ["O", 0.033, 0.8109, 0.8565], ["Hf", 0.7734, 0.9802, 0.9164], ["P", 0.2101, 0.2138, 0.6995], ["Hf", 0.9827, 0.3434, 0.7628], ["O", 0.1049, 0.2734, 0.8411], ["O", 0.9529, 0.6849, 0.9047], ["O", 0.4851, 0.0057, 0.9577], ["O", 0.3535, 0.9903, 0.79], ["O", 0.3345, 0.5996, 0.8727], ["O", 0.997, 0.7796, 0.7973], ["O", 0.3233, 0.961, 0.8551], ["O", 0.166, 0.8305, 0.9594], ["O", 0.3337, 0.7336, 0.7501], ["O", 0.9953, 0.1723, 0.7793], ["Hf", 0.3274, 0.109, 0.7595], ["Hf", 0.842, 0.5027, 0.933], ["O", 0.9802, 0.0289, 0.9049], ["O", 0.3788, 0.8765, 0.9083], ["O", 0.8975, 0.1878, 0.9349], ["Hf", 0.3344, 0.12, 0.8757], ["O", 0.9068, 0.3909, 0.9045], ["Hf", 0.3304, 0.7769, 0.8653], ["O", 0.4821, 0.686, 0.8], ["Hf", 0.4094, 0.8204, 0.7944], ["P", 0.9179, 0.5468, 0.7028], ["O", 0.4683, 0.5505, 0.7457], ["Hf", 0.2854, 0.5388, 0.7339], ["O", 0.366, 0.4219, 0.8247], ["P", 0.6823, 0.0248, 0.7562], ["O", 0.5463, 0.5295, 0.6826], ["O", 0.6685, 0.4602, 0.9034], ["O", 0.7045, 0.875, 0.9547], ["Hf", 0.3492, 0.8526, 0.7098], ["O", 0.9276, 0.4717, 0.7811], ["P", 0.9469, 0.2793, 0.9054], ["O", 0.3343, 0.2051, 0.9579], ["O", 0.6176, 0.9876, 0.7879], ["Hf", 0.2813, 0.4108, 0.8654], ["O", 0.083, 0.4209, 0.7255], ["O", 0.4848, 0.0109, 0.6824], ["Hf", 0.6589, 0.4702, 0.854], ["O", 0.1669, 0.0809, 0.8481], ["O", 0.6098, 0.3133, 0.6802], ["Hf", 0.0477, 0.8636, 0.9338], ["Hf", 0.5324, 0.4247, 0.7194], ["O", 0.8652, 0.6385, 0.6851], ["O", 0.5632, 0.9851, 0.7324], ["Hf", 0.6577, 0.8011, 0.8338], ["O", 0.6887, 0.4924, 0.8079], ["O", 0.972, 0.4892, 0.9605], ["O", 0.3327, 0.6724, 0.6897], ["O", 0.9201, 0.8217, 0.7451], ["Hf", 0.538, 0.5416, 0.7881], ["O", 0.4938, 0.2836, 0.856], ["O", 0.2461, 0.9322, 0.733], ["O", 0.1055, 0.3271, 0.9017], ["O", 0.9818, 0.9356, 0.6798], ["O", 0.7301, 0.7438, 0.7935], ["O", 0.8651, 0.6792, 0.9571], ["O", 0.3066, 0.3559, 0.7151], ["O", 0.6312, 0.0399, 0.9116], ["Hf", 0.5048, 0.3543, 0.9324], ["Hf", 0.1973, 0.2711, 0.7983], ["O", 0.7692, 0.1863, 0.7504], ["O", 0.0338, 0.0086, 0.9605], ["O", 0.6102, 0.6171, 0.8515], ["Hf", 0.1566, 0.188, 0.9318], ["O", 0.1843, 0.8239, 0.6815], ["O", 0.1641, 0.3216, 0.961], ["O", 0.3755, 0.3036, 0.7756], ["Hf", 0.6543, 0.1951, 0.7076], ["Hf", 0.0508, 0.863, 0.7115], ["O", 0.1518, 0.1024, 0.725], ["O", 0.1989, 0.0243, 0.9119], ["O", 0.4975, 0.2222, 0.733], ["O", 0.5103, 0.5012, 0.957], ["O", 0.8736, 0.1723, 0.8791], ["P", 0.9963, 0.6723, 0.8709], ["O", 0.784, 0.1712, 0.6821], ["O", 0.6773, 0.5287, 0.7508], ["O", 0.004, 0.5163, 0.6802], ["Hf", 0.1735, 0.9112, 0.819], ["O", 0.1068, 0.235, 0.6801], ["O", 0.8661, 0.9648, 0.8235], ["P", 0.4897, 0.0136, 0.9228], ["O", 0.6676, 0.3581, 0.9581], ["O", 0.0032, 0.6499, 0.7285], ["Hf", 0.975, 0.0718, 0.859], ["O", 0.3324, 0.3074, 0.9008], ["O", 0.3064, 0.1809, 0.68], ["Hf", 0.911, 0.9358, 0.7786], ["O", 0.5063, 0.8569, 0.8401], ["O", 0.7501, 0.8923, 0.8755], ["O", 0.7701, 0.9577, 0.7503], ["O", 0.1201, 0.6511, 0.8748], ["O", 0.4771, 0.1414, 0.9124], ["Hf", 0.8545, 0.6006, 0.7769], ["O", 0.2417, 0.7546, 0.8204], ["O", 0.1978, 0.4336, 0.7759], ["O", 0.8723, 0.5479, 0.8562]]}, "definitions": "The barrier for holes is the channel's valence edge less the insulator's, and that for electrons is the insulator's conduction edge less the channel's. By our own rule, the glass's valence edge passes over one filled level for every 20 anions, which in oxides usually puts it 0.2 to 0.7 eV under the highest, and with nitrogen can put it further. Its conduction edge passes over up to as many empty levels that are spread over fewer than ten atoms.", "run_times": ["r²SCAN and HSE06 on the channel's crystal (4 atoms): 11 s on 16 vCPUs (Intel Xeon).", "melt, quench and vibrations of the glass with PET-MAD, 6 runs (93 atoms): 1,009 to 1,897 s each on 4 vCPUs (AMD EPYC, Intel Xeon).", "r²SCAN relaxation of the glass in the DFT code, 6 runs (93 atoms): 113 to 845 s each on 16 vCPUs (AMD EPYC).", "levels of the glass in the DFT code, once with HSE06 and twice with dielectric-dependent PBE0, 6 runs (93 atoms): 370 to 1,429 s each on 16 vCPUs (AMD EPYC, Intel Xeon).", "melt and quench of the insulator on the channel with PET-MAD, 10 runs (270 atoms): 694 to 1,457 s each on 16 vCPUs (AMD EPYC, Intel Xeon).", "r²SCAN relaxation of the stack in the DFT code, 10 runs (360 atoms): 513 to 949 s each on 16 vCPUs (Intel Xeon)."]}